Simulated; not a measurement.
{"formula": "BaPdSn3", "space_group": "I4mm", "property": "orbital make-up of the electronic states", "method": {"name": "r²SCAN, with Löwdin's projections of the states", "program": "our DFT code", "known_error": "In our tests on 61 crystals, our DFT code and VASP agreed within 0.05 eV on a centre and 1 point on a share nine times in ten, but another choice of orbitals often changes a share by 10 to 60% of itself, and typically moves a centre by 0.1 eV, or by 0.3 for an early metal's d and 0.7 for a metal's p."}, "notes": ["Our DFT code projects the states on free atoms' orbitals, made orthogonal by Löwdin's method, and our own script averages over energy, so counts and shares are approximate.", "A shell's centre is the mean energy of the middle 80% of its filled states, over all its element's atoms, and its marks are the means around their 10% and 90% points. Its count includes its share of the bonds, so a formally empty shell has one too.", "Energies are from the Fermi level, and states are counted down to −12 eV, or −17 for Ba 5p, Sn 5s and Sn 5p. A shell may have gaps between its marks, so its centre is a mean and needn't be a level. Weight in a distant band can pull a mark far out, and the centre too.", "Densities of states are of both spins, and are converged to about 5%, except beside narrow peaks and in dips. Those at the Fermi level are averaged over about 0.1 eV, so beside a steep edge they take in its tail.", "The rest of the states lies in shells that aren't named, such as most elements' outer s, or in no orbital, as between the atoms. Most metals' empty p shells aren't projected on, so their neighbours' counts and shares take in part of that weight.", "The empty d shell of Ba is projected on for the shares, and not for the counts.", "The d shell of Ba is wide enough to take in part of the neighbours' states, so its weight at the Fermi level can be too high.", "These states are calculated without spin–orbit coupling, which would split Ba 5p and Sn 5p."], "values": {"filled_shells": {"Ba 5p": {"electrons_per_atom": 6.0, "centre_eV": -13.91, "lower_mark_eV": -14.0, "upper_mark_eV": -13.4}, "Pd 4d": {"electrons_per_atom": 9.4, "centre_eV": -3.36, "lower_mark_eV": -4.4, "upper_mark_eV": -2.0}, "Sn 5s": {"electrons_per_atom": 1.6, "centre_eV": -7.15, "lower_mark_eV": -9.7, "upper_mark_eV": -2.2}, "Sn 5p": {"electrons_per_atom": 2.8, "centre_eV": -2.8, "lower_mark_eV": -7.2, "upper_mark_eV": -0.6}}, "states_at_the_fermi_level_per_eV_per_atom": 0.35, "mean_states_per_eV_per_atom_in_ranges_from_the_fermi_level": {"−1.5 to 0 eV": 0.47, "−0.3 to 0 eV": 0.34, "0 to 0.3 eV": 0.37, "0 to 1.5 eV": 0.33}, "shares_at_the_fermi_level_percent": {"Sn 5p": 61, "Ba 5d": 14, "Pd 4d": 11, "Sn 5s": 9, "the rest": 6}, "states_at_the_fermi_level_per_eV_per_atom_of_its_element": {"Ba 5d": 0.24, "Pd 4d": 0.19, "Sn 5s": 0.053, "Sn 5p": 0.36}}, "structure": {"cell": {"a": 4.934, "c": 11.221}, "sites": [["Ba", "2a", 0, 0, 0], ["Pd", "2a", 0, 0, 0.3501], ["Sn", "2a", 0, 0, 0.5879], ["Sn", "4b", 0, 0.5, 0.2503]], "relaxed_in": "r²SCAN", "starting_structure": "a calculated one from the Materials Project"}, "ground_state": {"method": "r²SCAN", "program": "our DFT code", "energy_above_hull_meV_per_atom": 0, "magnetic_order": "none"}, "notes_on_the_results": {"notes": ["Within 1.5 eV of the Fermi level the density of states, per eV and atom and averaged over about 0.1 eV, is highest (0.93) at the upper end of that range. Within 1.5 eV of the Fermi level it is lowest (0.17) at +0.85 eV."]}, "run_times": {"this_property": ["Our DFT code, r²SCAN single point with density of states, 2 runs (5 atoms, 8×8×8 k-mesh, 15×15×15 k-mesh for the density of states): 48 to 50 s each on 4 vCPUs (AMD EPYC).", "Of these, the runs added for the analysis of the shells used 3.3 vCPU-minutes.", "Of these, the runs added for the analysis of the Fermi level used 3.2 vCPU-minutes."]}}